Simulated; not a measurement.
{"formula": "Th2Fe2In", "space_group": "Cmmm", "property": "electric field gradients and quadrupole couplings", "method": {"name": "r²SCAN", "program": "dft", "known_error": "In our tests on 74 crystals, none a known magnet or with a U, 83 quadrupole couplings lay typically 10% from the measured ones, but small ones can be far off, and in four salts with nearly degenerate d orbitals Fe's Mössbauer splittings were mostly 1.6 to 3 times too large."}, "notes": ["The gradients are for atoms at rest. Vzz is the tensor's principal value of largest size. A coupling is the size of eQVzz/h, for the isotope's tabulated quadrupole moment Q (Stone, IAEA, INDC(NDS)-0833, 2021).", "Spin–orbit coupling is left out, which can move the gradients at and beside Th and In. In our tests it moved some heavy elements' by next to nothing, and Bi's in Bi₂Se₃ by over half.", "We haven't compared a gradient at Th with measurement, so the known error doesn't cover it.", "The remaining notes are on the crystal's structure and ground state.", "r²SCAN puts the magnetic metals Cr, Fe and Co too low in energy beside many of their compounds, so one that has been made can seem unstable, most of all where that element is among its competing phases.", "r²SCAN can give a metal moments that are too large, or that the real one lacks, and can choose the wrong order."], "caution": "Some of these results are doubtful; see the notes after them.", "values": {"sites": {"Th": {"Vzz_1e21_V_per_m2": -9.02, "asymmetry": 0.31, "isotope": "229Th", "quadrupole_coupling_size_MHz": 678, "highest_NQR_line_MHz": 200}, "Fe": {"Vzz_1e21_V_per_m2": 6.44, "asymmetry": 0.54}, "In": {"Vzz_1e21_V_per_m2": -10.1, "asymmetry": 0.41, "Vzz_axis": "along b (towards a neighbouring Fe)", "isotope": "115In", "quadrupole_coupling_size_MHz": 189, "highest_NQR_line_MHz": 31.1}}}, "structure": {"cell": {"a": 4.131, "b": 14.284, "c": 3.937}, "sites": [["Th", "4i", 0, 0.1381, 0], ["Fe", "4j", 0, 0.2946, 0.5], ["In", "2c", 0.5, 0, 0.5]], "relaxed_in": "r²SCAN", "starting_structure": "a calculated one from the Open Quantum Materials Database"}, "ground_state": {"method": "r²SCAN", "program": "dft", "energy_above_hull_meV_per_atom": 57, "magnetic_order": "antiferromagnetic"}, "notes_on_the_results": {"notes": ["By Löwdin's projections, In's p orbital along the axis of Vzz holds 0.87 electrons, and the two across it 0.73 each on average. These counts move charge from anions to cations, so they compare only between sites with like neighbours, and to about 0.03 electron. In our tests an imbalance of under 0.2 electron followed the gradient poorly.", "At Th and Fe, a coarser mesh of k-points may change the gradient by up to a quarter, or by 0.04 × 10²¹ V/m² where it is small.", "The gradients are those of the magnetic state, whose order, uneven filling of the orbitals or slight distortion can give a site a gradient or an asymmetry that the structure's symmetry forbids. Where it makes a site's atoms differ, the largest is given. Vzz runs from −9.02 to +3.96 at Th. An NQR line leaves out the hyperfine field of that order, which would split it.", "The remaining notes are on the crystal's structure and ground state.", "In its magnetic order, a distortion shifts atoms by up to 0.03 Å, which is averaged out in the structure that is given."]}, "run_times": {"this_property": ["r²SCAN single point with electric field gradients, 2 runs (20 atoms, spin-polarised): 2.2 min (192 k-points) and 3.3 min (480 k-points) on 16 vCPUs (Intel Xeon).", "r²SCAN single point (20 atoms, 192 k-points, spin-polarised): 1.8 min on 16 vCPUs (Intel Xeon).", "Together these used 1.9 vCPU-hours."]}}